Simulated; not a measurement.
{"formula": "InVO2", "space_group": "C2/m", "property": "electric field gradients and quadrupole couplings", "method": {"name": "r²SCAN+U (U = 1 eV on V)", "program": "dft", "known_error": "In our tests on 74 crystals, none a known magnet or with a U, 83 quadrupole couplings lay typically 10% from the measured ones, but small ones can be far off, and in four salts with nearly degenerate d orbitals Fe's Mössbauer splittings were mostly 1.6 to 3 times too large."}, "notes": ["The gradients are for atoms at rest. Vzz is the tensor's principal value of largest size. A coupling is the size of eQVzz/h, for the isotope's tabulated quadrupole moment Q (Stone, IAEA, INDC(NDS)-0833, 2021).", "Spin–orbit coupling is left out, which can move the gradients at and beside In. In our tests it moved some heavy elements' by next to nothing, and Bi's in Bi₂Se₃ by over half.", "The gradients are those of the magnetic state, whose order, uneven filling of the orbitals or slight distortion can give a site a gradient or an asymmetry that the structure's symmetry forbids. Where it makes a site's atoms differ, the largest is given. An NQR line leaves out the hyperfine field of that order, which would split it.", "The remaining notes are on the crystal's structure and ground state.", "r²SCAN+U can choose the wrong magnetic order, or give one to a crystal that really has none.", "With a U, an order of the d orbitals can distort a crystal far more than it really does."], "caution": "Some of these results are doubtful; see the notes after them.", "values": {"sites": {"In": {"Vzz_1e21_V_per_m2": 6.56, "asymmetry": 0.46, "Vzz_axis": "towards a neighbouring O", "isotope": "115In", "quadrupole_coupling_size_MHz": 122, "highest_NQR_line_MHz": 20.0}, "V": {"Vzz_1e21_V_per_m2": -7.47, "asymmetry": 0.68, "isotope": "51V", "quadrupole_coupling_size_MHz": 9.39, "highest_NQR_line_MHz": 1.92}, "O": {"Vzz_1e21_V_per_m2": 3.49, "asymmetry": 0.32, "isotope": "17O", "quadrupole_coupling_size_MHz": 2.16, "highest_NQR_line_MHz": 0.636}}}, "structure": {"cell": {"a": 5.282, "b": 2.987, "c": 6.779, "beta": 103.67}, "sites": [["In", "2a", 0, 0, 0], ["V", "2d", 0, 0.5, 0.5], ["O", "4i", 0.1122, 0, 0.3421]], "relaxed_in": "r²SCAN+U (U = 1 eV on V)", "starting_structure": "a calculated one from the Alexandria database"}, "ground_state": {"method": "r²SCAN+U", "program": "dft", "energy_above_hull_meV_per_atom": 47, "magnetic_order": "antiferromagnetic", "kind_of_order_is_decided_in_this_method": false}, "notes_on_the_results": {"notes": ["By Löwdin's projections, In's p orbital along the axis of Vzz holds 0.38 electrons, and the two across it 0.66 each on average. These counts move charge from anions to cations, so they compare only between sites with like neighbours, and to about 0.03 electron. In our tests such counts followed large changes of a gradient, but not always those of about 10%.", "At V and O, a coarser mesh of k-points may change the gradient by up to a quarter, or by 0.04 × 10²¹ V/m² where it is small.", "The remaining notes are on the crystal's structure and ground state.", "The crystal's relaxation began in space group R-3m with 4 atoms in the primitive cell, and didn't keep that symmetry.", "The magnetic order is undecided, since the states that were compared may fill their orbitals differently.", "Against the structure on which the magnetic orders were first compared, the lowest one's relaxation strains the crystal by up to 1.8%.", "The electrons with a U may settle in several states, and this is the lowest that a search found in this cell.", "The crystal comes out as a metal with its U, which suits insulators: a U favours moments, and an order of charges or orbitals that would open a gap can be missed."]}, "run_times": {"this_property": ["r²SCAN+U single point with electric field gradients, 2 runs (8 atoms, spin-polarised): 21 s (1,920 k-points) and 64 s (3,900 k-points) on 16 vCPUs.", "r²SCAN+U single point (8 atoms, 864 k-points, spin-polarised): 23 s on 16 vCPUs (AMD EPYC).", "Together these used 29 vCPU-minutes."]}}